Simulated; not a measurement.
{"formula": "CaScRuO6", "space_group": "P-31c", "property": "magnetic moments under pressure", "method": {"name": "r²SCAN, from cells of slightly less and more volume with the shape and atoms relaxed, at 0 K", "program": "dft", "known_error": "In our tests of r²SCAN on three strongly magnetic metals, the net moment's fall with pressure was within 12% of the measured one in two of them, but three times too small in YFe₂, and in 29 crystals whose d ln m/d ln V was 1 or more, another meta-GGA found no magnetic order in half, and typically differed by a factor of two in the rest."}, "notes": ["The remaining notes are on the crystal's structure and ground state.", "Without a U, r²SCAN can turn an insulating oxide or halide with moments into a metal.", "r²SCAN can give a metal moments that are too large, or that the real one lacks, and can choose the wrong order."], "caution": "The crystal's structure or ground state is in some doubt; see the notes after the results.", "values": {"log_moment_slope_with_log_volume": 0.27, "hydrostatic_bulk_modulus_GPa": 90.3}, "structure": {"cell": {"a": 5.239, "c": 9.797}, "sites": [["Ca", "2b", 0, 0, 0], ["Sc", "2c", "1/3", "2/3", 0.25], ["Ru", "2d", "2/3", "1/3", 0.25], ["O", "12i", 0.0291, 0.3781, 0.642]], "relaxed_in": "r²SCAN", "starting_structure": "a calculated one from the Alexandria database"}, "ground_state": {"method": "r²SCAN", "program": "dft", "energy_above_hull_meV_per_atom": 150, "magnetic_order": "ferromagnetic"}, "notes_on_the_results": {"notes": ["With 2% less and more volume (steps of 0.02 in ln V), and the shape and atoms relaxed, in the same magnetic order, the pressure changes by +1.88 and −1.73 GPa, which is a bulk modulus of 90.3 GPa. Each 1% of volume changes a by 0.13% and c by 0.75%.", "The integral of the spin density's size, which is 0.13 μB per atom, changes by −0.54% when squeezed and by +0.55% when stretched, so d ln m/d ln V is 0.27. The net moment doesn't change.", "The remaining notes are on the crystal's structure and ground state.", "The Ru ions lie on a symmetry axis and, by a rough count from the net moment, may have their d level partly filled. Uniform strains that split it led to no clearly lower state, but no run started from a Jahn–Teller distortion that alternates from ion to ion. So r²SCAN could have missed a gap that needs such a distortion, or an order of the orbitals or charges.", "The ground state leaves out spin–orbit coupling, which is strong on Ru, and can change or remove the moments, and with them the order and any gap."]}, "run_times": {"this_property": ["r²SCAN relaxation in a fixed cell, 5 runs (18 atoms, 500 k-points, spin-polarised): from 14 s (1 step) to 44 s (2 steps) on 16 vCPUs, summing to 2.1 min."]}}